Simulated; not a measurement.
{"formula": "YAgO3", "space_group": "Pbcm", "property": "relaxed structure and formation energy", "method": {"name": "r²SCAN", "program": "dft", "known_error": "On oxides and halides in our tests, it missed measured formation enthalpies by 0.07 eV per atom and volumes by 1% on average. Its competing phases and elements may have used any of our builds. Put on one zero, their energies agreed within 0.13 meV per atom in nine of ten, but about one magnetic run in fifty ended in another state."}, "notes": ["A learned potential took the relaxation's first steps, and DFT finished it. No distortion of lower symmetry was looked for, except any that an order of spins or orbitals brings, so the crystal may be unstable against one.", "The hull is built from a list of measured and predicted phases of these elements, in the same method. Most of those were relaxed by a learned potential and then loosely by DFT, which in a few left the potential's cell as it was.", "In our tests the cohesive energies of 22 transition metals missed by 0.4 eV per atom on average, and a compound carries its elements' errors in proportion.", "A label such as O1 counts that element's sites, in the structure's order.", "The formation energy is relative to fcc Ag, hcp Y (ferromagnetic in r²SCAN, unlike the real metal; the moments lower that metal by about 40 meV per Y atom) and O₂ molecules.", "In our tests on oxides and fluorides of Cu or Ag that is beyond divalent, the gap in r²SCAN was typically 45 to 65% narrower than HSE06's, which may itself be too wide."], "values": {"formation_energy_eV_per_atom": -1.997, "energy_above_hull_meV_per_atom": 29, "cohesive_energy_eV_per_atom": 5.1, "band_gap_eV": 1.8, "gap_is_direct": true, "least_direct_gap_eV": 1.8, "density_g_per_cm3": 6.16, "volume_Å3_per_atom": 13.19, "magnetic_order": "none", "dimensions_of_bonding": 3, "is_polar": false, "nearest_neighbours_Å": {"Ag–O": 1.97, "Y–O": 2.29}, "neighbours": {"Y": "8 O (2 at 2.29, 4 at 2.38 and 2 at 2.61 Å) [YO₈ cube]", "Ag": "4 O (2 at 1.97 and 2 at 1.99 Å) [AgO₄ square]", "O1": "2 Ag at 1.99 Å (118° apart) and 2 Y at 2.61 Å", "O2": "1 Ag at 1.97 Å and 3 Y (1 at 2.29 and 2 at 2.38 Å)"}, "shortest_distances_of_other_pairs_Å": {"Y–Ag": 3.24, "Ag–Ag": 3.4, "Y–Y": 3.75}, "lowest_mixture_of_other_formulas": [{"formula": "YAg2O4", "space_group": "C2/c", "share_of_atoms": 0.56, "formation_energy_eV_per_atom": -1.505, "structure_is_by_analogy": true}, {"formula": "Y3AgO6", "space_group": "P-1", "share_of_atoms": 0.4, "formation_energy_eV_per_atom": -2.956, "structure_is_by_analogy": true}, {"formula": "O2", "space_group": "C2/m", "share_of_atoms": 0.04, "formation_energy_eV_per_atom": -0.028, "structure_is_from": "the Materials Project"}], "energy_above_that_mixture_meV_per_atom": 29}, "structure": {"cell": {"a": 3.755, "b": 12.71, "c": 5.528}, "sites": [["Y", "4d", 0.2403, 0.0769, 0.25], ["Ag", "4d", 0.434, 0.8282, 0.25], ["O", "4c", 0.2935, 0.25, 0], ["O", "8e", 0.2444, 0.576, 0.5007]], "relaxed_in": "r²SCAN", "before_relaxation": {"source": "a guess, made by putting other elements into a known structure and scaling its cell", "space_group": "Pbcm", "cell": {"a": 3.905, "b": 12.656, "c": 5.513}, "sites": [["Y", "4d", 0.2357, 0.0823, 0.25], ["Ag", "4d", 0.4285, 0.8293, 0.25], ["O", "4c", 0.3275, 0.25, 0], ["O", "8e", 0.2449, 0.5796, 0.5061]]}}, "notes_on_the_results": {"notes": ["Through its 8 O, Y shares edges with 6 Y and 4 Ag, and corners with 2 Y and 2 Ag. Through its 4 O, Ag shares edges with 4 Y, and corners with 2 Y and 2 Ag (Ag–O–Ag 118°).", "Another structure of this formula, one from the Materials Project in space group P6_3cm, lies 52 meV per atom above the crystal.", "No moments survive from a start with parallel spins.", "The band gap is direct, at a point near k = (0, 0, 0.38). Here k is in the reciprocal axes of the conventional cell."]}, "run_times": {"relaxation_and_ground_state": ["The learned potential PET-MAD, first guess at the structure, which DFT may not use (20 atoms): 16 s on 4 vCPUs (AMD EPYC).", "r²SCAN single point, 2 runs (20 atoms): 19 s (32 k-points, spin-polarised) and 21 s (140 k-points) on 4 vCPUs (AMD EPYC).", "r²SCAN relaxation (20 atoms, 32 k-points, 7 steps): 23 s on 4 vCPUs (AMD EPYC).", "r²SCAN single point with band energies (20 atoms, 32 k-points, bands at 81 k-points): 11 s on 16 vCPUs (AMD EPYC).", "r²SCAN single point with band energies, 2 runs (20 atoms, 32 k-points): 17 s (bands at 24 k-points) and 24 s (bands at 34 k-points) on 4 vCPUs (AMD EPYC).", "Together these used 11 vCPU-minutes."]}}